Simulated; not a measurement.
{"series": "Ions by the loss of OAc from M(OAc), in the gas", "what_changes": "the central atom, M", "about": "These values are gathered from the members' own records, and the series may have further members that aren't given here. A pair of members is compared in the methods that have both. The methods disagree on it if two put it in opposite orders, each by more than any stated margin, and it's otherwise too close to tell if one is within that margin. Signs are counted likewise. A percentage is null where the mean size is within the margin. Agreement between methods doesn't show that they're right.", "quantities": [{"quantity": "the threshold at 0 K of dissociative attachment, with the electron on what is lost, in eV", "methods_and_checks": ["A threshold is the least energy that an electron has to bring for the parts at rest, with no barrier or resonance calculated, and a negative one means that the step gives out energy. Single points in PySCF, in a triple-zeta basis with diffuse functions (quadruple zeta for CCSD(T)), on ωB97X-D3(BJ) structures, with a shared spin–orbit shift and, unless the value is vertical, zero-point energy. A member may never have been made. Each ion has the lowest form that any start reached. Other isomers weren't searched for, and may lie lower. Thresholds of attachment aren't checked against measurements."], "members": [{"member": "e⁻ + Li(OAc) → Li + OAc⁻", "ωB97M-V": 2.04, "PBE0-D3(BJ)": 1.87, "r²SCAN-D4": 1.91, "B2GP-PLYP-D3(BJ)": 1.96, "CCSD(T)": 2.02}, {"member": "e⁻ + Mg(OAc) → Mg + OAc⁻", "ωB97M-V": 0.23, "PBE0-D3(BJ)": 0.51, "r²SCAN-D4": 0.71, "B2GP-PLYP-D3(BJ)": 0.47, "CCSD(T)": 0.46}, {"member": "e⁻ + Mn(OAc) → Mn + OAc⁻", "ωB97M-V": 0.33, "PBE0-D3(BJ)": 0.75, "r²SCAN-D4": 1.05, "B2GP-PLYP-D3(BJ)": 0.47, "CCSD(T)": 0.58}, {"member": "e⁻ + Ru(OAc) → Ru + OAc⁻", "note": "One determinant may give only part of the spin–orbit lowering of the free Ru, so thresholds that produce it may be too high.", "ωB97M-V": 0.69, "PBE0-D3(BJ)": 0.4, "r²SCAN-D4": 0.47, "B2GP-PLYP-D3(BJ)": 0.45, "CCSD(T)": 0.44}, {"member": "e⁻ + Co(OAc) → Co + OAc⁻", "note": "In the reference determinant of CCSD(T), Co(OAc) is a mixture of spins (⟨S²⟩ is 2.88, against 2.00 for a pure triplet), which makes CCSD(T) and B2GP-PLYP-D3(BJ) less sure. In B2GP-PLYP-D3(BJ), Co(OAc) slid away from the electronic state that it started in.", "ωB97M-V": 0.87, "PBE0-D3(BJ)": 0.6, "r²SCAN-D4": 0.66, "B2GP-PLYP-D3(BJ)": 0.13, "CCSD(T)": 0.78}, {"member": "e⁻ + Rh(OAc) → Rh + OAc⁻", "note": "The doublet of Rh lies too close to its quartet to be sure of its spin. One determinant may give only part of the spin–orbit lowering of the free Rh, so thresholds that produce it may be too high.", "ωB97M-V": 0.62, "PBE0-D3(BJ)": 0.36, "r²SCAN-D4": 0.47, "B2GP-PLYP-D3(BJ)": 0.38, "CCSD(T)": 0.41}, {"member": "e⁻ + Ir(OAc) → Ir + OAc⁻", "note": "The singlet of Ir(OAc) lies too close to its triplet to be sure of its spin.", "ωB97M-V": 0.04, "PBE0-D3(BJ)": -0.1, "r²SCAN-D4": 0.12, "B2GP-PLYP-D3(BJ)": -0.1, "CCSD(T)": -0.06}, {"member": "e⁻ + Ni(OAc) → Ni + OAc⁻", "note": "In r²SCAN-D4, Ni slid away from the electronic state that it started in.", "ωB97M-V": 0.9, "PBE0-D3(BJ)": 0.72, "r²SCAN-D4": 0.83, "B2GP-PLYP-D3(BJ)": 0.8, "CCSD(T)": 1.03}, {"member": "e⁻ + Pd(OAc) → Pd + OAc⁻", "ωB97M-V": -0.43, "PBE0-D3(BJ)": -0.22, "r²SCAN-D4": 0.15, "B2GP-PLYP-D3(BJ)": -0.39, "CCSD(T)": -0.23}, {"member": "e⁻ + Pt(OAc) → Pt + OAc⁻", "note": "The singlet of Pt lies too close to its triplet to be sure of its spin.", "ωB97M-V": -0.16, "PBE0-D3(BJ)": -0.18, "r²SCAN-D4": 0.05, "B2GP-PLYP-D3(BJ)": -0.24, "CCSD(T)": -0.19}, {"member": "e⁻ + Cu(OAc) → Cu + OAc⁻", "ωB97M-V": 0.34, "PBE0-D3(BJ)": 0.15, "r²SCAN-D4": 0.28, "B2GP-PLYP-D3(BJ)": 0.25, "CCSD(T)": 0.44}, {"member": "e⁻ + Zn(OAc) → Zn + OAc⁻", "ωB97M-V": -1.14, "PBE0-D3(BJ)": -1.05, "r²SCAN-D4": -0.9, "B2GP-PLYP-D3(BJ)": -1.11, "CCSD(T)": -1.01}, {"member": "e⁻ + Al(OAc) → Al + OAc⁻", "ωB97M-V": 2.28, "PBE0-D3(BJ)": 2.1, "r²SCAN-D4": 2.11, "B2GP-PLYP-D3(BJ)": 2.15, "CCSD(T)": 2.18}, {"member": "e⁻ + Ga(OAc) → Ga + OAc⁻", "ωB97M-V": 1.52, "PBE0-D3(BJ)": 1.5, "r²SCAN-D4": 1.55, "B2GP-PLYP-D3(BJ)": 1.56, "CCSD(T)": 1.52}, {"member": "e⁻ + In(OAc) → In + OAc⁻", "ωB97M-V": 1.19, "PBE0-D3(BJ)": 1.15, "r²SCAN-D4": 1.23, "B2GP-PLYP-D3(BJ)": 1.23, "CCSD(T)": 1.2}, {"member": "e⁻ + Sn(OAc) → Sn + OAc⁻", "note": "One determinant may give only part of the spin–orbit lowering of the free Sn, so thresholds that produce it may be too high.", "ωB97M-V": 0.87, "PBE0-D3(BJ)": 0.88, "r²SCAN-D4": 0.97, "B2GP-PLYP-D3(BJ)": 0.89, "CCSD(T)": 0.84}], "agreement": {"margin": 0.05, "all methods": {"on_each_member's_sign": {"agree": 13, "disagree": 2, "too_close_to_tell": 1}, "on_each_pair's_order": {"agree": 98, "disagree": 14, "too_close_to_tell": 8}}, "PBE0-D3(BJ) against ωB97M-V": {"on_each_member's_sign": {"agree": 15, "disagree": 0, "too_close_to_tell": 1}, "on_each_pair's_order": {"agree": 107, "disagree": 6, "too_close_to_tell": 7}, "mean_difference": -0.0469, "mean_absolute_difference_as_percent_of_the_mean_size": 20.3, "mean_absolute_difference_in_changes_between_members_as_percent_of_their_mean_size": 23.2}, "r²SCAN-D4 against ωB97M-V": {"on_each_member's_sign": {"agree": 13, "disagree": 1, "too_close_to_tell": 2}, "on_each_pair's_order": {"agree": 104, "disagree": 9, "too_close_to_tell": 7}, "mean_difference": 0.0919, "mean_absolute_difference_as_percent_of_the_mean_size": 25.6, "mean_absolute_difference_in_changes_between_members_as_percent_of_their_mean_size": 31.9}, "B2GP-PLYP-D3(BJ) against ωB97M-V": {"on_each_member's_sign": {"agree": 15, "disagree": 0, "too_close_to_tell": 1}, "on_each_pair's_order": {"agree": 105, "disagree": 8, "too_close_to_tell": 7}, "mean_difference": -0.0806, "mean_absolute_difference_as_percent_of_the_mean_size": 17.5, "mean_absolute_difference_in_changes_between_members_as_percent_of_their_mean_size": 21.9}, "CCSD(T) against ωB97M-V": {"on_each_member's_sign": {"agree": 15, "disagree": 0, "too_close_to_tell": 1}, "on_each_pair's_order": {"agree": 107, "disagree": 2, "too_close_to_tell": 11}, "mean_difference": 0.0138, "mean_absolute_difference_as_percent_of_the_mean_size": 13.8, "mean_absolute_difference_in_changes_between_members_as_percent_of_their_mean_size": 17.2}}}, {"quantity": "the threshold at 0 K of dissociative ionisation, in eV", "methods_and_checks": ["A threshold is the least energy that an electron has to bring for the parts at rest, with no barrier or resonance calculated, and a negative one means that the step gives out energy. Single points in PySCF, in a triple-zeta basis with diffuse functions (quadruple zeta for CCSD(T)), on ωB97X-D3(BJ) structures, with a shared spin–orbit shift and, unless the value is vertical, zero-point energy. A member may never have been made. Each ion has the lowest form that any start reached. Other isomers weren't searched for, and may lie lower. The check that follows covers only the members that are marked as within it. On 16 measured thresholds of dissociative ionisation (of halomethanes, three hydrides and three carbonyls), ωB97M-V is off by a mean of 0.25 eV (2.1%), which passes the limit of 3% that was set beforehand, as do its trends."], "members": [{"member": "e⁻ + Li(OAc) → Li⁺ + OAc + 2 e⁻", "ωB97M-V": 10.62, "PBE0-D3(BJ)": 10.46, "r²SCAN-D4": 10.16, "B2GP-PLYP-D3(BJ)": 10.59, "CCSD(T)": 10.65}, {"member": "e⁻ + Mg(OAc) → Mg⁺ + OAc + 2 e⁻", "ωB97M-V": 11.15, "PBE0-D3(BJ)": 11.09, "r²SCAN-D4": 10.95, "B2GP-PLYP-D3(BJ)": 11.18, "CCSD(T)": 11.33}, {"member": "e⁻ + Mn(OAc) → Mn⁺ + OAc + 2 e⁻", "ωB97M-V": 11.13, "PBE0-D3(BJ)": 10.89, "r²SCAN-D4": 10.88, "B2GP-PLYP-D3(BJ)": 10.99, "CCSD(T)": 11.23}, {"member": "e⁻ + Ru(OAc) → Ru⁺ + OAc + 2 e⁻", "note": "One determinant may give only part of the spin–orbit lowering of the free Ru⁺, so thresholds that produce it may be too high.", "ωB97M-V": 10.8, "PBE0-D3(BJ)": 10.73, "r²SCAN-D4": 10.85, "B2GP-PLYP-D3(BJ)": 10.77, "CCSD(T)": 10.91}, {"member": "e⁻ + Co(OAc) → Co⁺ + OAc + 2 e⁻", "note": "In the reference determinant of CCSD(T), Co(OAc) is a mixture of spins (⟨S²⟩ is 2.88, against 2.00 for a pure triplet), which makes CCSD(T) and B2GP-PLYP-D3(BJ) less sure. In B2GP-PLYP-D3(BJ), Co(OAc) slid away from the electronic state that it started in.", "ωB97M-V": 11.35, "PBE0-D3(BJ)": 11.23, "r²SCAN-D4": 11.51, "B2GP-PLYP-D3(BJ)": 10.71, "CCSD(T)": 11.42}, {"member": "e⁻ + Rh(OAc) → Rh⁺ + OAc + 2 e⁻", "note": "One determinant may give only part of the spin–orbit lowering of the free Rh⁺, so thresholds that produce it may be too high.", "ωB97M-V": 10.96, "PBE0-D3(BJ)": 10.91, "r²SCAN-D4": 11.04, "B2GP-PLYP-D3(BJ)": 10.94, "CCSD(T)": 11.1}, {"member": "e⁻ + Ir(OAc) → Ir⁺ + OAc + 2 e⁻", "note": "The methods disagree on the spin of Ir⁺: the triplet is lower in ωB97M-V, by up to 0.13 eV. The relaxed Ir⁺ is taken as the quintet in every method. The singlet of Ir(OAc) lies too close to its triplet to be sure of its spin.", "ωB97M-V": 12.13, "PBE0-D3(BJ)": 11.78, "r²SCAN-D4": 11.82, "B2GP-PLYP-D3(BJ)": 11.87, "CCSD(T)": 11.86}, {"member": "e⁻ + Ni(OAc) → Ni⁺ + OAc + 2 e⁻", "ωB97M-V": 11.63, "PBE0-D3(BJ)": 11.56, "r²SCAN-D4": 11.98, "B2GP-PLYP-D3(BJ)": 11.62, "CCSD(T)": 11.87}, {"member": "e⁻ + Pd(OAc) → Pd⁺ + OAc + 2 e⁻", "ωB97M-V": 11.09, "PBE0-D3(BJ)": 11.08, "r²SCAN-D4": 11.33, "B2GP-PLYP-D3(BJ)": 11.1, "CCSD(T)": 11.25}, {"member": "e⁻ + Pt(OAc) → Pt⁺ + OAc + 2 e⁻", "note": "The spin–orbit shift, which is only rough for a transition metal's ions, is 0.31 eV for this value.", "ωB97M-V": 11.73, "PBE0-D3(BJ)": 11.82, "r²SCAN-D4": 12.1, "B2GP-PLYP-D3(BJ)": 11.84, "CCSD(T)": 11.92}, {"member": "e⁻ + Cu(OAc) → Cu⁺ + OAc + 2 e⁻", "ωB97M-V": 11.27, "PBE0-D3(BJ)": 11.16, "r²SCAN-D4": 11.42, "B2GP-PLYP-D3(BJ)": 11.24, "CCSD(T)": 11.43}, {"member": "e⁻ + Zn(OAc) → Zn⁺ + OAc + 2 e⁻", "ωB97M-V": 11.52, "PBE0-D3(BJ)": 11.27, "r²SCAN-D4": 11.4, "B2GP-PLYP-D3(BJ)": 11.34, "CCSD(T)": 11.62}, {"member": "e⁻ + Al(OAc) → Al⁺ + OAc + 2 e⁻", "ωB97M-V": 11.17, "PBE0-D3(BJ)": 11.2, "r²SCAN-D4": 11.14, "B2GP-PLYP-D3(BJ)": 11.19, "CCSD(T)": 11.4}, {"member": "e⁻ + Ga(OAc) → Ga⁺ + OAc + 2 e⁻", "ωB97M-V": 10.67, "PBE0-D3(BJ)": 10.55, "r²SCAN-D4": 10.58, "B2GP-PLYP-D3(BJ)": 10.66, "CCSD(T)": 10.74}, {"member": "e⁻ + In(OAc) → In⁺ + OAc + 2 e⁻", "ωB97M-V": 10.18, "PBE0-D3(BJ)": 9.99, "r²SCAN-D4": 10.01, "B2GP-PLYP-D3(BJ)": 10.13, "CCSD(T)": 10.2}, {"member": "e⁻ + Sn(OAc) → Sn⁺ + OAc + 2 e⁻", "ωB97M-V": 11.14, "PBE0-D3(BJ)": 11.05, "r²SCAN-D4": 11.09, "B2GP-PLYP-D3(BJ)": 11.12, "CCSD(T)": 11.23}], "agreement": {"margin": 0.05, "all methods": {"on_each_member's_sign": {"agree": 16, "disagree": 0}, "on_each_pair's_order": {"agree": 90, "disagree": 16, "too_close_to_tell": 14}}, "PBE0-D3(BJ) against ωB97M-V": {"on_each_member's_sign": {"agree": 16, "disagree": 0}, "on_each_pair's_order": {"agree": 105, "disagree": 0, "too_close_to_tell": 15}, "mean_difference": -0.111, "mean_absolute_difference_as_percent_of_the_mean_size": 1.1, "mean_absolute_difference_in_changes_between_members_as_percent_of_their_mean_size": 23.5}, "r²SCAN-D4 against ωB97M-V": {"on_each_member's_sign": {"agree": 16, "disagree": 0}, "on_each_pair's_order": {"agree": 101, "disagree": 7, "too_close_to_tell": 12}, "mean_difference": -0.0175, "mean_absolute_difference_as_percent_of_the_mean_size": 1.7, "mean_absolute_difference_in_changes_between_members_as_percent_of_their_mean_size": 51.7}, "B2GP-PLYP-D3(BJ) against ωB97M-V": {"on_each_member's_sign": {"agree": 16, "disagree": 0}, "on_each_pair's_order": {"agree": 99, "disagree": 8, "too_close_to_tell": 13}, "mean_difference": -0.0781, "mean_absolute_difference_as_percent_of_the_mean_size": 0.9, "mean_absolute_difference_in_changes_between_members_as_percent_of_their_mean_size": 29.5}, "CCSD(T) against ωB97M-V": {"on_each_member's_sign": {"agree": 16, "disagree": 0}, "on_each_pair's_order": {"agree": 105, "disagree": 1, "too_close_to_tell": 14}, "mean_difference": 0.101, "mean_absolute_difference_as_percent_of_the_mean_size": 1.2, "mean_absolute_difference_in_changes_between_members_as_percent_of_their_mean_size": 22.1}}}, {"quantity": "the threshold at 0 K of dissociative attachment, with the electron on what remains, in eV", "methods_and_checks": ["A threshold is the least energy that an electron has to bring for the parts at rest, with no barrier or resonance calculated, and a negative one means that the step gives out energy. Single points in PySCF, in a triple-zeta basis with diffuse functions (quadruple zeta for CCSD(T)), on ωB97X-D3(BJ) structures, with a shared spin–orbit shift and, unless the value is vertical, zero-point energy. A member may never have been made. Each ion has the lowest form that any start reached. Other isomers weren't searched for, and may lie lower. Thresholds of attachment aren't checked against measurements."], "members": [{"member": "e⁻ + Li(OAc) → Li⁻ + OAc", "ωB97M-V": 4.8, "PBE0-D3(BJ)": 4.4, "r²SCAN-D4": 4.33, "B2GP-PLYP-D3(BJ)": 4.7, "CCSD(T)": 4.65}, {"member": "e⁻ + Ru(OAc) → Ru⁻ + OAc", "note": "One determinant may give only part of the spin–orbit lowering of the free Ru⁻, so thresholds that produce it may be too high.", "ωB97M-V": 2.97, "PBE0-D3(BJ)": 2.64, "r²SCAN-D4": 2.49, "B2GP-PLYP-D3(BJ)": 2.75, "CCSD(T)": 2.66}, {"member": "e⁻ + Co(OAc) → Co⁻ + OAc", "note": "In the reference determinant of CCSD(T), Co(OAc) is a mixture of spins (⟨S²⟩ is 2.88, against 2.00 for a pure triplet), which makes CCSD(T) and B2GP-PLYP-D3(BJ) less sure. In B2GP-PLYP-D3(BJ), Co(OAc) slid away from the electronic state that it started in.", "ωB97M-V": 3.1, "PBE0-D3(BJ)": 2.74, "r²SCAN-D4": 2.62, "B2GP-PLYP-D3(BJ)": 2.43, "CCSD(T)": 2.96}, {"member": "e⁻ + Rh(OAc) → Rh⁻ + OAc", "note": "One determinant may give only part of the spin–orbit lowering of the free Rh⁻, so thresholds that produce it may be too high.", "ωB97M-V": 2.85, "PBE0-D3(BJ)": 2.47, "r²SCAN-D4": 2.33, "B2GP-PLYP-D3(BJ)": 2.57, "CCSD(T)": 2.52}, {"member": "e⁻ + Ir(OAc) → Ir⁻ + OAc", "note": "The singlet of Ir(OAc) lies too close to its triplet to be sure of its spin.", "ωB97M-V": 1.88, "PBE0-D3(BJ)": 1.51, "r²SCAN-D4": 1.39, "B2GP-PLYP-D3(BJ)": 1.56, "CCSD(T)": 1.54}, {"member": "e⁻ + Ni(OAc) → Ni⁻ + OAc", "ωB97M-V": 3.07, "PBE0-D3(BJ)": 2.73, "r²SCAN-D4": 2.72, "B2GP-PLYP-D3(BJ)": 2.97, "CCSD(T)": 3.1}, {"member": "e⁻ + Pd(OAc) → Pd⁻ + OAc", "ωB97M-V": 2.6, "PBE0-D3(BJ)": 2.22, "r²SCAN-D4": 2.23, "B2GP-PLYP-D3(BJ)": 2.33, "CCSD(T)": 2.47}, {"member": "e⁻ + Pt(OAc) → Pt⁻ + OAc", "note": "ωB97M-V is 0.40 eV from CCSD(T) for this value, so the main value is unsure.", "ωB97M-V": 1.33, "PBE0-D3(BJ)": 0.94, "r²SCAN-D4": 0.83, "B2GP-PLYP-D3(BJ)": 0.95, "CCSD(T)": 0.93}, {"member": "e⁻ + Cu(OAc) → Cu⁻ + OAc", "ωB97M-V": 2.48, "PBE0-D3(BJ)": 2.08, "r²SCAN-D4": 1.9, "B2GP-PLYP-D3(BJ)": 2.35, "CCSD(T)": 2.46}, {"member": "e⁻ + Al(OAc) → Al⁻ + OAc", "ωB97M-V": 5.19, "PBE0-D3(BJ)": 4.61, "r²SCAN-D4": 4.39, "B2GP-PLYP-D3(BJ)": 5.0, "CCSD(T)": 5.0}, {"member": "e⁻ + Ga(OAc) → Ga⁻ + OAc", "note": "One determinant may give only part of the spin–orbit lowering of the free Ga⁻, so thresholds that produce it may be too high.", "ωB97M-V": 4.58, "PBE0-D3(BJ)": 4.18, "r²SCAN-D4": 4.0, "B2GP-PLYP-D3(BJ)": 4.54, "CCSD(T)": 4.51}, {"member": "e⁻ + In(OAc) → In⁻ + OAc", "note": "One determinant may give only part of the spin–orbit lowering of the free In⁻, so thresholds that produce it may be too high.", "ωB97M-V": 4.18, "PBE0-D3(BJ)": 3.79, "r²SCAN-D4": 3.64, "B2GP-PLYP-D3(BJ)": 4.16, "CCSD(T)": 4.14}, {"member": "e⁻ + Sn(OAc) → Sn⁻ + OAc", "ωB97M-V": 2.99, "PBE0-D3(BJ)": 2.65, "r²SCAN-D4": 2.48, "B2GP-PLYP-D3(BJ)": 2.93, "CCSD(T)": 2.86}], "agreement": {"margin": 0.05, "all methods": {"on_each_member's_sign": {"agree": 13, "disagree": 0}, "on_each_pair's_order": {"agree": 70, "disagree": 3, "too_close_to_tell": 5}}, "PBE0-D3(BJ) against ωB97M-V": {"on_each_member's_sign": {"agree": 13, "disagree": 0}, "on_each_pair's_order": {"agree": 76, "disagree": 0, "too_close_to_tell": 2}, "mean_difference": -0.389, "mean_absolute_difference_as_percent_of_the_mean_size": 12.0, "mean_absolute_difference_in_changes_between_members_as_percent_of_their_mean_size": 4.3}, "r²SCAN-D4 against ωB97M-V": {"on_each_member's_sign": {"agree": 13, "disagree": 0}, "on_each_pair's_order": {"agree": 76, "disagree": 0, "too_close_to_tell": 2}, "mean_difference": -0.513, "mean_absolute_difference_as_percent_of_the_mean_size": 15.9, "mean_absolute_difference_in_changes_between_members_as_percent_of_their_mean_size": 8.7}, "B2GP-PLYP-D3(BJ) against ωB97M-V": {"on_each_member's_sign": {"agree": 13, "disagree": 0}, "on_each_pair's_order": {"agree": 71, "disagree": 3, "too_close_to_tell": 4}, "mean_difference": -0.214, "mean_absolute_difference_as_percent_of_the_mean_size": 6.6, "mean_absolute_difference_in_changes_between_members_as_percent_of_their_mean_size": 14.8}, "CCSD(T) against ωB97M-V": {"on_each_member's_sign": {"agree": 13, "disagree": 0}, "on_each_pair's_order": {"agree": 74, "disagree": 0, "too_close_to_tell": 4}, "mean_difference": -0.171, "mean_absolute_difference_as_percent_of_the_mean_size": 5.4, "mean_absolute_difference_in_changes_between_members_as_percent_of_their_mean_size": 12.0}}}]}